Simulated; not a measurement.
{"formula": "InMoO4", "space_group": "C2/c", "property": "Bader charges", "method": {"name": "r²SCAN+U (U = 2.7 eV on Mo), with Bader's analysis of the density", "program": "our DFT code", "known_error": "In our tests on over 100 crystals, our DFT code's and VASP's mean charges of an element differed by 0.01 e in the median, and by about 0.3 e at most, in perchlorates, where our DFT code's match a calculation with all the electrons."}, "notes": ["A Bader charge is not an oxidation state: in a salt it's usually smaller, and in an alloy it also counts how the atoms share the space.", "Our own script averages the atoms' charges, and gives any maximum of the density on a bond between two like atoms of a non-metal or metalloid to those atoms.", "The remaining notes are on the crystal's structure and ground state.", "The gap in r²SCAN+U may be too narrow, but a U on Mo or W can also open a gap in a crystal that is really a metal.", "r²SCAN+U can choose the wrong magnetic order, or give one to a crystal that really has none.", "A U can give moments to a compound with one d electron that really has none, as it does the metal SrVO₃, and VO₂, whose ions really pair."], "caution": "The crystal's structure or ground state is in some doubt; see the notes after the results.", "structure": {"cell": {"a": 6.893, "b": 10.992, "c": 4.949, "beta": 132.54}, "sites": [["In", "4e", 0, 0.1381, 0.25], ["Mo", "4e", 0, 0.6011, 0.25], ["O", "8f", 0.1663, 0.2959, 0.6614], ["O", "8f", 0.2427, 0.4642, 0.2308]], "relaxed_in": "r²SCAN+U (U = 2.7 eV on Mo)", "starting_structure": "a calculated one from the Alexandria database"}, "values": {"mean_charges_e": {"In": 2.05, "Mo": 2.62, "O": -1.17}, "mean_basin_volumes_Å3": {"In": 11.3, "Mo": 9.9, "O": 12.0}}, "ground_state": {"method": "r²SCAN+U", "program": "our DFT code", "energy_above_hull_meV_per_atom": 42, "magnetic_order": "antiferromagnetic"}, "notes_on_the_results": {"notes": ["The remaining notes are on the crystal's structure and ground state.", "Another structure of this formula, one from Alexandria in space group Cmmm, lies 33 meV per atom below the crystal.", "A U works against bonds between atoms of Mo or W, and favours moments in their place. In this crystal, atoms of Mo or W have moments, and their polyhedra share edges or faces. Not all such neighbours really bond. But if these do, their moments, their couplings and the gap may be false, and a form with shorter bonds may be more stable. An oxide may also seem much more stable than it is: of 36 with such moments, the U lowered the energy above the hull in 28, and by over 100 meV per atom in 11."]}, "run_times": {"this_property": ["Our DFT code, r²SCAN+U single point with Bader charges (24 atoms, 144 k-points, spin-polarised): 58 s on 16 vCPUs (AMD EPYC)."]}}